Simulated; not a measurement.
{"formula": "BaAg4In6", "space_group": "P-6m2", "property": "a calculation that gave no result", "of": {"calculation": "a search for hops in a learned potential", "settings": {"ion": "In", "by": "vacancy"}}, "method": {"name": "a search for hops in a learned potential, for the crystal as relaxed in r²SCAN", "program": "UPET 0.3.1, and the DFT code"}, "structure": {"cell": {"a": 8.06, "c": 4.681}, "sites": [["Ba", "1a", 0, 0, 0], ["Ag", "1c", "1/3", "2/3", 0], ["Ag", "3k", 0.7899, 0.2101, 0.5], ["In", "3j", 0.5362, 0.4638, 0], ["In", "3k", 0.2006, 0.7994, 0.5]], "relaxed_in": "r²SCAN", "starting_structure": "a calculated one from the Alexandria database"}, "ground_state": {"method": "r²SCAN", "program": "dft", "energy_above_hull_meV_per_atom": 21, "magnetic_order": "none"}, "notes_on_the_results": {"notes": ["No barrier is given for In by vacancies, since the lowest path that was found between In's own sites needs a hop of 3.42 Å, while Ag's lie 2.83 Å from them, so that a cycle of jumps through those, which isn't tried, may be lower. So DFT had no sound path to calculate. The search ran in the learned potential PET-MAD, in a supercell of 66 atoms that repeats every 12.4 Å, with the crystal's lattice held. The vacancy and its saddles were then relaxed again in a cell of 264 atoms (18.6 Å), whose energies are given. The vacancy is lowest at In1. It is as low at In2. Energies are counted from the vacancy's lowest form. The vacancy's lowest hops are one from In1 to In1, of 3.15 Å along a, with its saddle at 0.28 eV; one from In2 to In2, of 3.21 Å along a, at 0.51 eV; one from In1 to In2, of 3.42 Å, at 0.60 eV. Of 7 candidate hops, 3 were followed to a saddle. As the potential relaxes them, without DFT, the hops that it followed to a saddle cross the crystal in all three directions at 0.60 eV, which fails a check and may be far off. That figure doesn't count as a value. Every barrier, place, length and energy here, but the perfect crystal's, comes from structures that the learned potential relaxed and DFT didn't. Within one search, any second potential only recalculates the energies, with no atom moved, and its figures aren't given here."]}, "run_times": {"this_calculation": ["The learned potential PET-MAD, relaxations and nudged elastic bands for a vacancy's hops, then single points of the smaller cell in PET-OMat (65 atoms, at least 3 paths, minima and saddles relaxed again with 263 atoms): 2.8 min on 16 vCPUs (AMD EPYC)."]}}